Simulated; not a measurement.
{"formula": "Ca8AgN4", "space_group": "I4/m", "property": "electric field gradients and quadrupole couplings", "method": {"name": "r²SCAN", "program": "dft", "known_error": "In our tests on 74 crystals, none a known magnet or with a U, 83 quadrupole couplings lay typically 10% from the measured ones, but small ones can be far off, and in four salts with nearly degenerate d orbitals Fe's Mössbauer splittings were mostly 1.6 to 3 times too large."}, "notes": ["The gradients are for atoms at rest. Vzz is the tensor's principal value of largest size. A coupling is the size of eQVzz/h, for the isotope's tabulated quadrupole moment Q (Stone, IAEA, INDC(NDS)-0833, 2021). A site's number counts its element's sites in the structure's order.", "The gradients are those of the magnetic state, whose order, uneven filling of the orbitals or slight distortion can give a site a gradient or an asymmetry that the structure's symmetry forbids. Where it makes a site's atoms differ, the largest is given. An NQR line leaves out the hyperfine field of that order, which would split it."], "caution": "Some of these results are doubtful; see the notes after them.", "structure": {"cell": {"a": 12.467, "c": 3.593}, "sites": [["Ag", "2a", 0, 0, 0], ["Ca", "8h", 0.0429, 0.3357, 0], ["Ca", "8h", 0.3046, 0.3476, 0], ["N", "8h", 0.1542, 0.6691, 0]], "relaxed_in": "r²SCAN", "starting_structure": "a calculated one from the Alexandria database"}, "values": {"sites": {"Ag": {"Vzz_1e21_V_per_m2": 5.98, "asymmetry": 0.0}, "Ca1": {"Vzz_1e21_V_per_m2": 7.47, "asymmetry": 0.76, "isotope": "43Ca", "quadrupole_coupling_size_MHz": 7.37, "highest_NQR_line_MHz": 1.48}, "Ca2": {"Vzz_1e21_V_per_m2": -0.45, "asymmetry": 0.5, "isotope": "43Ca", "quadrupole_coupling_size_MHz": 0.448, "highest_NQR_line_MHz": 0.093}, "N": {"Vzz_1e21_V_per_m2": -1.12, "asymmetry": 0.81, "Vzz_axis": "along c", "isotope": "14N", "quadrupole_coupling_size_MHz": 0.552, "highest_NQR_line_MHz": 0.525}}}, "ground_state": {"method": "r²SCAN", "program": "dft", "energy_above_hull_meV_per_atom": 71, "magnetic_order": "ferromagnetic", "kind_of_order_is_decided_in_this_method": false}, "notes_on_the_results": {"notes": ["By Löwdin's projections, N's p orbital along the axis of Vzz holds 1.47 electrons, and the two across it 1.44 each on average. These counts move charge from anions to cations, so they compare only between sites with like neighbours, and to about 0.03 electron. In our tests an imbalance of under 0.2 electron followed the gradient poorly.", "At Ag, Ca1 and Ca2, a coarser mesh of k-points may change the gradient by up to a quarter, or by 0.04 × 10²¹ V/m² where it is small.", "Where the asymmetry is near 1, Vzz's sign and axis say little.", "The remaining notes are on the crystal's structure and ground state.", "The magnetic order is undecided, since no order with opposed spins was tried. DFT often gives a metal weak moments that the real one lacks, so this one's may not be real."]}, "run_times": {"this_property": ["r²SCAN single point with electric field gradients, 2 runs (13 atoms, spin-polarised): 31 s (324 k-points) and 43 s (625 k-points) on 16 vCPUs (AMD EPYC).", "r²SCAN single point (13 atoms, 324 k-points, spin-polarised): 35 s on 16 vCPUs (AMD EPYC).", "Together these used 29 vCPU-minutes."]}}